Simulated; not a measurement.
{"formula": "Ca5Nb4O15", "space_group": "P-3m1", "property": "vacancy", "of": {"defect": "Ca vacancy", "charge": 0}, "method": {"name": "r²SCAN supercell, relaxed in a fixed cell", "program": "dft", "known_error": "In 25 pure metals the vacancy's energy was 0.3 eV from the measured one on average and up to 1.1 eV off, and five vacancies other than O's in compounds with a gap were 0.2 to 1.1 eV too low; no alloy or metallic compound was checked, and of magnetic compounds only two oxides, whose O vacancies were 0.3 and 0.9 eV too high."}, "notes": ["Only the neutral defect was calculated, though in a crystal with a gap a charged one may cost less.", "An element's sites are numbered in the order in which the structure lists them.", "The remaining notes are on the crystal's structure and ground state.", "In a wide-gap oxide of Ti, V, Nb, Ta, Mo or W, the gap in r²SCAN is typically 0 to 15% below the measured edge of absorption, by our tests."], "structure": {"cell": {"a": 5.576, "c": 11.302}, "sites": [["Ca", "1a", 0, 0, 0], ["Ca", "2d", "1/3", "2/3", 0.2349], ["Ca", "2d", "1/3", "2/3", 0.549], ["Nb", "2c", 0, 0, 0.3218], ["Nb", "2d", "1/3", "2/3", 0.894], ["O", "3e", 0.5, 0, 0], ["O", "6i", 0.1629, 0.8371, 0.8048], ["O", "6i", 0.1727, 0.8273, 0.3948]], "relaxed_in": "r²SCAN", "starting_structure": "a guess, made by putting other elements into another crystal's structure, and relaxing or resizing it with learned potentials"}, "values": {"formation_energy_with_its_atom_put_in_its_element_eV": null, "element_as": null, "change_of_net_moment_muB": null}, "ground_state": {"method": "r²SCAN", "program": "dft", "energy_above_hull_meV_per_atom": 94, "magnetic_order": "none"}, "notes_on_the_results": {"notes": ["Its energy isn't settled. Of the 51 atoms over 5.1 Å away, it moves 16 by more than the 0.5 Å that is allowed. The largest such move is O's 0.72 Å, so the supercell may be too small for it, or the crystal unstable. The crystal itself has a lower form, into which the defect lets it relax. With the atom put back, the supercell of 96 atoms relaxes to 65 meV per atom under the crystal, or 6.20 eV in all. There O has moved furthest, by 0.69 Å, and to within 0.1 Å the space group is P2_1. In a supercell of 96 atoms that repeats every 11.2 Å, the calculation gave 8.11 eV for the vacancy on Ca3, against fcc Ca (space group Fm-3m). The vacancy is set against the supercell relaxed without it, which lies 6.20 eV under the undistorted crystal. A lone vacancy's energy in this crystal may be very different, so nothing here counts as a value. A learned potential (PET-OMat) finds the crystal itself ready to distort, as DFT does, so DFT started from the undistorted crystal. There was no general search for other minima, and one may be lower. 12 further starting structures for DFT had a new bond between two of the vacancy's anions. One of those gave the lowest form. Its lead over the other forms may include the crystal's own gain."]}, "run_times": {"this_property": ["The learned potential PET-OMat, relaxations of a supercell with a vacancy (95 atoms, 3 defect positions): 2.8 min on 16 vCPUs (Intel Xeon).", "r²SCAN relaxation in a fixed cell, 19 runs (9 k-points): from 24 s (95 atoms, 6 steps) to 2.5 min (95 atoms, 12 steps) on 16 vCPUs, summing to 25 min.", "r²SCAN single point, 32 runs: from 22 s to 1.9 min (both of those: 95 atoms, 9 k-points, spin-polarised) on 16 vCPUs, summing to 34 min.", "r²SCAN single point, 2 runs (24 atoms): 11 s (36 k-points) and 17 s (72 k-points) on 4 vCPUs (Intel Xeon).", "Together these used 17 vCPU-hours.", "Its runs, timed or not, include those on the perfect crystal, but not any shared ones behind its element's energy."]}}